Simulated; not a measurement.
{"property": "binding energies and charge levels of a defect pair", "host": "wurtzite AlN", "formula": "AlN", "space_group": "P6_3mc", "defect": "Hf on a site of Al next to an interstitial N", "symbol": "Hf_Al–N_i", "method": "The defects' values and the gaps are calculated by DFT, and not measured. The main ones are the hybrid HSE06's, with PBE0's and r²SCAN's beside them where those were obtained. The program is the DFT code, a plane-wave PAW code, at 420 eV, with one mean-value k-point in each supercell. In every functional the cell is held at r²SCAN's lattice, and the host's sites and the distances between them are r²SCAN's. At each charge r²SCAN relaxed many starts in the small cell (sites, bonds made or broken, spins and random moves), and the best of those in the main cell. HSE06 then relaxed the best few at the charges that might be stable, with further starts where a carrier might settle on one atom. PBE0, whose gap is wider, relaxed HSE06's lowest states again. Charged cells have Kumagai and Oba's correction (Phys. Rev. B 89, 195205), by our own code, with the static permittivity. Band edges are the perfect crystal's in the same functional, a hybrid's from a coarse mesh plus r²SCAN's change to a fine one, and they aren't shifted to the measured gap. As a check of the size, r²SCAN's lowest structures were relaxed again in the large cell. There is no spin–orbit coupling, dispersion term or vibrational energy. Each run's spin is collinear and fixed. Open shells with no net spin were tried only on dangling bonds in a covalent crystal, or where some moments had turned over by themselves. Holes on separate anions were mostly tried only with parallel spins, so their net spin is undecided.", "known_error": "Against 60 measured levels of pairs, most of them in Si and none a deep one in an oxide, this method's HSE06 missed by 0.09 eV on average and by at most 0.42, so close levels or spins may be in the wrong order, and 14 of the 60 came out metastable or at or beyond a band's edge. Against 18 measured binding energies HSE06 missed by 0.21 eV on average and by at most 0.74, nearly always binding too strongly. Other functionals' values weren't checked against measurements. Levels in wide-gap oxides and nitrides are probably less sure, since they move with the share of exact exchange. The large cell moved about 95% of r²SCAN's levels and bindings by 0.09 eV or less, though it tends to move a layered host's further. Searching 61 defects again, with three times the random moves, found a lower state in HSE06 for 5 of them, by 0.2 to 0.5 eV, and at 7 of 183 stable charges.", "definitions": "The two parts are nearest neighbours of their kinds of site, and an interstitial lies beside its partner or on an atom beside it. A binding energy is the separate parts' energy less the pair's, so it's positive where they attract. At a fixed charge the parts share it in the cheapest way that their counted states allow, which may leave a hole (h⁺) or an electron (e⁻) to the crystal. At a given Fermi level each has its own stable charge, and electrons come and go at that level. A neutral defect is the lowest of its neutral state and its charged ones with their carriers given to the crystal, at the band's edge or self-trapped. Each charge has the lowest sites, shape and spin that were found for it, so a level may join states on unlike sites. Levels are thermodynamic. Stable charges, structures and unlabelled values are HSE06's. A level at or just beyond an edge is of a localised state, and may lie inside the real gap, above all where HSE06's is too narrow. Another functional's values are for the same charges, from its own valence band, and may lie outside its own gap. They're left out where no such state was obtained in it, or its lowest isn't counted. A state isn't counted if a carrier has over 30% of its weight spread on the far half of the atoms, so shallow, hydrogen-like levels are missing, and such a donor or acceptor shows as charged across the gap. Nor is one in which the host breaks down at an extreme charge, by joining its anions with more holes than the parts bring or by further atoms leaving their sites, though most that have a milder charge's shape do count, as do most pairs with v_O at +2. Such states weren't searched in full. A state's energy is its cell's less the perfect cell's, with its electrons exchanged at the valence band's top and no reservoir for its atoms. Its nearest atoms are in Å from its middle. An atom's moment is the spin in its share of the cell, which can be a neighbour's dangling bond's. A small v is a vacancy.", "notes_with_values_in_HSE06_unless_they_name_another_method": ["Some of these results are doubtful; see the notes after them."], "band_gap_eV": {"HSE06": 5.6, "PBE0": 6.32, "r2SCAN": 4.88}, "binding_energies": {"at_fixed_charge": [{"reaction": "Hf_Al(+1) + N_i(+1) → Hf_Al–N_i(+2)", "binding_eV": {"HSE06": -0.68, "PBE0": -0.69, "r2SCAN": -0.66, "r2SCAN_in_the_large_cell": -0.65}}, {"reaction": "Hf_Al(+1) + N_i(0) → Hf_Al–N_i(+1)", "binding_eV": {"HSE06": 0.78, "PBE0": 0.78, "r2SCAN": 0.79, "r2SCAN_in_the_large_cell": 0.81}}, {"reaction": "Hf_Al(+1) + N_i(-1) → Hf_Al–N_i(0)", "binding_eV": {"HSE06": 1.63, "PBE0": 1.64, "r2SCAN": 1.62, "r2SCAN_in_the_large_cell": 1.63}}, {"reaction": "Hf_Al(+1) + N_i(-3) → Hf_Al–N_i(-2)", "binding_eV": {"HSE06": 2.95, "PBE0": 2.95, "r2SCAN": 2.93, "r2SCAN_in_the_large_cell": 2.99}}], "by_fermi_level_in_HSE06": [{"fermi_level": "the valence band's top", "reaction": "Hf_Al(+1) + N_i(+3) + 2 e⁻ → Hf_Al–N_i(+2)", "binding_eV": {"HSE06": -1.3}}, {"fermi_level": "mid-gap", "reaction": "Hf_Al(+1) + N_i(-1) → Hf_Al–N_i(0)", "binding_eV": {"HSE06": 1.63}}, {"fermi_level": "the conduction band's bottom", "reaction": "Hf_Al(-1) + N_i(-3) → Hf_Al–N_i(-2) + 2 e⁻", "binding_eV": {"HSE06": 2.14}}], "between_neutral_defects_in_HSE06": {"binding_eV": {"HSE06": 3.86}, "with_their_carriers_in_the_crystal": []}}, "stable_charges_in_HSE06": [2, 1, 0, -2], "charge_transition_levels": [{"transition": "(+2/+1)", "above_valence_band_eV": {"HSE06": 0.76, "PBE0": 1.14, "r2SCAN": 0.24, "r2SCAN_in_the_large_cell": 0.24}, "below_conduction_band_in_HSE06_eV": 4.83}, {"transition": "(+1/0)", "above_valence_band_eV": {"HSE06": 1.86, "PBE0": 2.23, "r2SCAN": 1.3, "r2SCAN_in_the_large_cell": 1.31}, "below_conduction_band_in_HSE06_eV": 3.74}, {"transition": "(0/-2)", "above_valence_band_eV": {"HSE06": 4.36, "PBE0": 4.74, "r2SCAN": 3.75, "r2SCAN_in_the_large_cell": 3.74}, "below_conduction_band_in_HSE06_eV": 1.24}], "levels_of_metastable_charges_between": [{"transition": "(0/-1)", "above_valence_band_eV": {"HSE06": 5.31, "r2SCAN": 4.56}, "below_conduction_band_in_HSE06_eV": 0.28}, {"transition": "(-1/-2)", "above_valence_band_eV": {"HSE06": 3.4, "r2SCAN": 2.94}, "below_conduction_band_in_HSE06_eV": 2.2}], "parts_alone": {"Hf_Al": {"stable_charges_in_HSE06": [1, 0, -1], "charge_transition_levels": [{"transition": "(+1/0)", "above_valence_band_eV": {"HSE06": 4.94, "PBE0": 5.32, "r2SCAN": 4.33, "r2SCAN_in_the_large_cell": 4.34}, "below_conduction_band_in_HSE06_eV": 0.66}, {"transition": "(0/-1)", "above_valence_band_eV": {"HSE06": 5.45, "PBE0": 5.83, "r2SCAN": 4.87, "r2SCAN_in_the_large_cell": 4.87}, "below_conduction_band_in_HSE06_eV": 0.15}]}, "N_i": {"stable_charges_in_HSE06": [3, 2, 1, 0, -1, -3], "charge_transition_levels": [{"transition": "(+3/+2)", "above_valence_band_eV": {"HSE06": 0.1, "PBE0": 0.47, "r2SCAN": -0.53, "r2SCAN_in_the_large_cell": -0.49}, "below_conduction_band_in_HSE06_eV": 5.5}, {"transition": "(+2/+1)", "above_valence_band_eV": {"HSE06": 0.52, "PBE0": 0.89, "r2SCAN": -0.03, "r2SCAN_in_the_large_cell": -0.04}, "below_conduction_band_in_HSE06_eV": 5.08}, {"transition": "(+1/0)", "above_valence_band_eV": {"HSE06": 2.23, "PBE0": 2.6, "r2SCAN": 1.7, "r2SCAN_in_the_large_cell": 1.7}, "below_conduction_band_in_HSE06_eV": 3.37}, {"transition": "(0/-1)", "above_valence_band_eV": {"HSE06": 2.71, "PBE0": 3.09, "r2SCAN": 2.13, "r2SCAN_in_the_large_cell": 2.14}, "below_conduction_band_in_HSE06_eV": 2.89}, {"transition": "(-1/-3)", "above_valence_band_eV": {"HSE06": 5.01, "PBE0": 5.4, "r2SCAN": 4.4, "r2SCAN_in_the_large_cell": 4.42}, "below_conduction_band_in_HSE06_eV": 0.58}], "levels_of_metastable_charges_between": [{"transition": "(-2/-3)", "above_valence_band_eV": {"HSE06": 4.2, "r2SCAN": 3.72}, "below_conduction_band_in_HSE06_eV": 1.39}]}}, "states": [{"method": "HSE06", "charge": 4, "stable_for_fermi_levels_eV": null, "net_spin_μB": 0, "structure": "One Hf lies 0.75 Å from a 4-fold site of Al, with 5 N at 1.99 to 2.40 Å. One N lies 0.65 Å from a 4-fold site of N, with 1 N at 1.11 Å and 2 Al at 2.16 to 2.17 Å. Those two atoms are 3.03 Å apart. Of the host's other atoms, these have drawn apart: Al–N from 1.89 to 2.75 Å and Al–N from 1.89 to 2.77 Å.", "energy_eV": {"HSE06": -15565.444}, "of_which_Kumagai_Oba_correction_eV": 4.141}, {"method": "HSE06", "charge": 3, "stable_for_fermi_levels_eV": null, "net_spin_μB": 1, "structure": "One Hf lies 0.63 Å from a 4-fold site of Al, with 6 N at 2.00 to 2.36 Å. One N lies 0.64 Å from a 4-fold site of N, with 1 N at 1.17 Å, 1 Al at 1.95 Å and 1 Hf at 2.35 Å. Those two atoms are 2.35 Å apart. Of the host's other atoms, these have drawn apart: N–Al from 1.89 to 2.89 Å and N–Al from 1.89 to 2.46 Å. Its largest moments, in μB, are 0.38 on N and 0.38 on N.", "energy_eV": {"HSE06": -15566.272}, "of_which_Kumagai_Oba_correction_eV": 2.54}, {"method": "HSE06", "charge": 2, "stable_for_fermi_levels_eV": [0.0, 0.76], "net_spin_μB": 2, "structure": "One Hf lies 0.48 Å from a 4-fold site of Al, with 6 N at 2.01 to 2.53 Å. One N lies 0.68 Å from a 4-fold site of N, with 1 N at 1.25 Å, 1 Al at 1.86 Å and 1 Hf at 2.15 Å. Those two atoms are 2.15 Å apart. Of the host's other atoms, these have drawn apart: N–Al from 1.89 to 2.83 Å. Its largest moments, in μB, are 0.84 on N and 0.73 on N.", "energy_eV": {"HSE06": -15566.323}, "of_which_Kumagai_Oba_correction_eV": 1.305, "nearest_atoms": ["Hf 0.00 -0.29 -1.03", "N 0.00 0.29 1.03", "N 0.00 -0.90 1.42", "Al 0.00 1.86 2.02", "N 1.71 -1.32 -1.20", "N -1.72 -1.32 -1.20", "N 0.00 1.73 -1.26", "N 0.00 -0.31 -3.42", "Al 1.76 -1.42 2.02", "Al -1.76 -1.42 2.02"], "next_state_found": {"method": "HSE06", "higher_by_eV": {"HSE06": 0.08}, "net_spin_μB": 0, "structure": "One Hf lies 0.43 Å from a 4-fold site of Al, with 6 N at 2.00 to 2.48 Å. One N lies 0.68 Å from a 4-fold site of N, with 1 N at 1.24 Å, 1 Al at 1.89 Å and 1 Hf at 2.14 Å. Those two atoms are 2.14 Å apart. Of the host's other atoms, these have drawn apart: Al–N from 1.89 to 2.87 Å."}}, {"method": "HSE06", "charge": 1, "stable_for_fermi_levels_eV": [0.76, 1.86], "net_spin_μB": 1, "structure": "One Hf lies on a 4-fold site of Al, with 6 N at 2.02 to 2.68 Å. One N lies 0.71 Å from a 4-fold site of N, with 1 N at 1.34 Å, 1 Al at 1.80 Å and 1 Hf at 2.06 Å. Those two atoms are 2.06 Å apart. Of the host's other atoms, these have drawn apart: N–Al from 1.89 to 2.94 Å. Its largest moments, in μB, are 0.55 on N and 0.27 on N.", "energy_eV": {"HSE06": -15565.558}, "of_which_Kumagai_Oba_correction_eV": 0.457, "nearest_atoms": ["Hf -0.12 -0.32 -0.97", "N 0.12 0.32 0.97", "N -0.21 -0.97 1.07", "Al -0.11 1.84 1.89", "N 1.59 -1.31 -1.38", "N -1.87 -1.30 -1.38", "N -0.15 1.71 -1.41", "Al 1.52 -1.36 1.82", "N 1.47 2.53 1.20"], "next_state_found": {"method": "HSE06", "higher_by_eV": {"HSE06": 0.29}, "net_spin_μB": 1, "structure": "One Hf lies on a 4-fold site of Al, with 5 N at 2.01 to 2.13 Å. One N lies 0.73 Å from a 4-fold site of N, with 1 N at 1.33 Å, 1 Al at 1.80 Å and 1 Hf at 2.01 Å. Those two atoms are 2.01 Å apart. Of the host's other atoms, these have drawn apart: Al–N from 1.90 to 2.99 Å. Its largest moments, in μB, are 0.60 on N and 0.22 on N."}}, {"method": "HSE06", "charge": 0, "stable_for_fermi_levels_eV": [1.86, 4.36], "net_spin_μB": 0, "structure": "One Hf lies on a 4-fold site of Al, with 6 N at 2.03 to 2.86 Å. One N lies 0.78 Å from a 4-fold site of N, with 1 N at 1.47 Å, 2 Al at 1.78 to 1.90 Å and 1 Hf at 2.06 Å. Those two atoms are 2.06 Å apart. Of the host's other atoms, these have drawn apart: Al–N from 1.89 to 2.91 Å.", "energy_eV": {"HSE06": -15563.701}, "of_which_Kumagai_Oba_correction_eV": 0, "nearest_atoms": ["N -0.09 -0.37 0.96", "Hf 0.09 0.37 -0.96", "N 0.64 0.91 0.96", "Al -1.67 -0.69 1.72", "Al 1.68 -0.55 1.63", "N 1.79 -0.61 -1.49", "N -1.66 -0.61 -1.50", "N 0.06 2.38 -1.50", "N -1.57 -2.45 1.07"], "next_state_found": {"method": "HSE06", "higher_by_eV": {"HSE06": 0.05}, "net_spin_μB": 0, "structure": "One Hf lies on a 4-fold site of Al, with 6 N at 2.03 to 2.86 Å. One N lies 0.78 Å from a 4-fold site of N, with 1 N at 1.47 Å, 2 Al at 1.78 to 1.91 Å and 1 Hf at 2.06 Å. Those two atoms are 2.06 Å apart. Of the host's other atoms, these have drawn apart: Al–N from 1.89 to 2.90 Å."}}, {"method": "HSE06", "charge": -1, "stable_for_fermi_levels_eV": null, "net_spin_μB": 1, "structure": "One N lies between the sites, with 3 Al at 1.76 to 2.00 Å, 1 Hf at 2.04 Å and 1 N at 2.07 Å. One Hf lies on a 4-fold site of Al, with 5 N at 2.04 to 2.11 Å. One N lies between the sites, with 2 Al at 1.78 to 1.89 Å, 1 Hf at 2.04 Å and 1 N at 2.07 Å. A 4-fold site of N is empty, 1.00 Å from the N, 1.84 Å from the Hf and 1.20 Å from the N. Its largest moments, in μB, are 0.41 on N and 0.40 on N.", "energy_eV": {"HSE06": -15558.386}, "of_which_Kumagai_Oba_correction_eV": -0.06}, {"method": "HSE06", "charge": -2, "stable_for_fermi_levels_eV": [4.36, 5.6], "net_spin_μB": 0, "structure": "One Hf lies on a 4-fold site of Al, with 5 N at 2.07 to 2.11 Å. One N lies between the sites, with 5 Al at 1.94 to 2.05 Å, 1 Hf at 2.11 Å and 3 N at 2.28 to 2.31 Å. Those two atoms are 2.11 Å apart.", "energy_eV": {"HSE06": -15554.984}, "of_which_Kumagai_Oba_correction_eV": 0.27, "nearest_atoms": ["Hf 0.76 -0.43 0.59", "N -0.76 0.43 -0.59", "Al -2.19 1.27 -1.62", "Al -0.79 -1.24 -1.65", "Al 0.68 1.31 -1.66", "Al -2.19 -0.37 0.60", "Al -0.78 2.10 0.60", "N -0.82 -1.72 0.23", "N 1.06 1.59 0.23", "N 2.51 -1.45 0.07", "N 0.82 -0.47 2.69", "N -2.57 1.50 0.29", "N 0.90 -0.51 -2.36", "N -2.36 -0.50 -2.44", "N -0.75 2.30 -2.44"], "next_state_found": {"method": "HSE06", "higher_by_eV": {"HSE06": 0.06}, "net_spin_μB": 0, "structure": "One N lies between the sites, with 5 Al at 1.94 to 2.04 Å, 1 Hf at 2.11 Å and 3 N at 2.28 to 2.30 Å. One Hf lies on a 4-fold site of Al, with 5 N at 2.06 to 2.11 Å. Those two atoms are 2.11 Å apart."}}, {"method": "HSE06", "charge": -3, "stable_for_fermi_levels_eV": null, "net_spin_μB": 1, "structure": "One N lies between the sites, with 3 Al at 1.74 to 1.91 Å and 1 Hf at 2.00 Å. One N lies between the sites, with 4 Al at 1.81 to 2.22 Å and 1 Hf at 2.04 Å. One Hf lies on a 4-fold site of Al, with 5 N at 2.00 to 2.24 Å. A 4-fold site of N is empty, 1.04 Å from the N, 1.64 Å from the N and 1.63 Å from the Hf. Its largest moments, in μB, are 0.29 on Hf and 0.15 on Al.", "energy_eV": {"HSE06": -15548.745}, "of_which_Kumagai_Oba_correction_eV": 0.958}], "search": {"charges_tried": [-4, -3, -2, -1, 0, 1, 2, 3, 4], "r2SCAN_relaxations_in_the_small_cell": 549, "r2SCAN_relaxations_in_the_main_cell": 81, "HSE06_relaxations": 45}, "host_crystal": {"lattice": "relaxed in r²SCAN", "primitive_cell_Å": ["3.1066 0.0000 0.0000", "-1.5533 2.6904 0.0000", "0.0000 0.0000 4.9785"], "atoms_Å": ["Al 0.0000 1.7936 0.0010", "Al 1.5533 0.8968 2.4902", "N 0.0000 1.7936 1.9008", "N 1.5533 0.8968 4.3900"], "static_permittivity_in_r2SCAN_xx_yy_zz": [7.7, 7.7, 9.1], "supercells": {"small": {"atoms": 72, "nearest_image_Å": 9.6}, "main": {"atoms": 160, "nearest_image_Å": 12.4, "matrix": [[-4, 0, 0], [1, -2, 2], [2, 5, 0]], "k_point": [0.188, 0.145, 0.25]}, "large": {"atoms": 320, "nearest_image_Å": 15.9}}}, "notes_on_the_results": {"notes_with_values_in_HSE06_unless_they_name_another_method": ["Hf_Al–N_i(+2) has another spin within 0.1 eV, so its spin is undecided.", "Hf_Al(-1) has another spin within 0.1 eV, so its spin is undecided."]}, "run_times": ["search of many r²SCAN relaxations, four at a time, in the small cell, 14 runs (72 to 73 atoms): 541 to 1,086 s each on 16 vCPUs (AMD EPYC, Intel Xeon).", "r²SCAN relaxation, in the main cell, 82 runs: 26 to 215 s each on 8 vCPUs (AMD EPYC, Intel Xeon).", "HSE06 band edges, in the primitive cell (4 atoms): 8 s on 32 vCPUs (AMD EPYC).", "r²SCAN band edges, in the primitive cell, 2 runs (4 atoms): 6 to 10 s each on 32 vCPUs (AMD EPYC).", "HSE06 relaxation, in the main cell, 46 runs: 5 to 15 s each on one H100.", "r²SCAN relaxation, in the large cell: 29 s on 32 vCPUs (AMD EPYC).", "r²SCAN relaxation, in the large cell, 5 runs: 5 to 9 s each on one H100.", "PBE0 relaxation, in the main cell, 6 runs: 4 to 8 s each on one H100.", "PBE0 band edges, in the primitive cell (4 atoms): 9 s on 32 vCPUs (AMD EPYC)."]}